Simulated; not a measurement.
{"formula": "CoPd2", "space_group": "Immm", "property": "electric field gradients and quadrupole couplings", "method": {"name": "r²SCAN", "program": "our DFT code", "known_error": "In our tests on 74 crystals, none a known magnet or with a U, 83 quadrupole couplings lay typically 10% from the measured ones, but small ones can be far off, and in four salts with nearly degenerate d orbitals Fe's Mössbauer splittings were mostly 1.6 to 3 times too large."}, "notes": ["The gradients are for atoms at rest. Vzz is the tensor's principal value of largest size. A coupling is the size of eQVzz/h, for the isotope's tabulated quadrupole moment Q (Stone, IAEA, INDC(NDS)-0833, 2021).", "The gradient at Pd is what is left of large parts that cancel. In our repeats of gradients over 0.3 × 10²¹ V/m² that passed our other checks, our DFT code's and VASP's sizes differed by over a quarter at 3 of 36 sites of Pd and 12 of 55 of Pt.", "The gradients are those of the magnetic state, whose order, uneven filling of the orbitals or slight distortion can give a site a gradient or an asymmetry that the structure's symmetry forbids. Where it makes a site's atoms differ, the largest is given. An NQR line leaves out the hyperfine field of that order, which would split it.", "The remaining notes are on the crystal's structure and ground state.", "r²SCAN puts the magnetic metals Cr, Fe and Co too low in energy beside many of their compounds, so one that has been made can seem unstable, most of all where that element is among its competing phases.", "r²SCAN can give a metal moments that are too large, or that the real one lacks, and can choose the wrong order."], "caution": "Some of these results are doubtful; see the notes after them.", "structure": {"cell": {"a": 2.7, "b": 3.754, "c": 8.209}, "sites": [["Co", "2a", 0, 0, 0], ["Pd", "4i", 0, 0, 0.3388]], "relaxed_in": "r²SCAN", "starting_structure": "a calculated one, made by putting other elements into a structure from the Materials Project or the Crystallography Open Database and relaxing it with the learned potential PET-OMat"}, "values": {"sites": {"Co": {"Vzz_1e21_V_per_m2": -4.34, "asymmetry": 0.12, "Vzz_axis": "along b", "isotope": "59Co", "quadrupole_coupling_size_MHz": 44.1, "highest_NQR_line_MHz": 9.43}, "Pd": {"Vzz_1e21_V_per_m2": 1.8, "asymmetry": 0.18, "isotope": "105Pd", "quadrupole_coupling_size_MHz": 28.8, "highest_NQR_line_MHz": 8.57}}}, "ground_state": {"method": "r²SCAN", "program": "our DFT code", "energy_above_hull_meV_per_atom": 32, "magnetic_order": "ferromagnetic"}, "notes_on_the_results": {"notes": ["By Löwdin's projections, Co's d orbitals hold 7.56 electrons, and dxy + dx²−y² − (dxz + dyz)/2 − dz² is −0.11, with z along the axis of Vzz. These counts move charge from anions to cations, so they compare only between sites with like neighbours, and to about 0.03 electron. A positive imbalance makes Vzz more positive, but uneven p orbitals, which aren't counted, often outweigh it.", "At Pd, a coarser mesh of k-points may change the gradient by up to a quarter, or by 0.04 × 10²¹ V/m² where it is small.", "The remaining notes are on the crystal's structure and ground state.", "The crystal lies 32 meV per atom above another structure of this formula, one from Alexandria in space group I4/mmm."]}, "run_times": {"this_property": ["Our DFT code, r²SCAN single point with electric field gradients, 2 runs (3 atoms, spin-polarised): 46 s (9,000 k-points) and 1.8 min (24,000 k-points) on 16 vCPUs (AMD EPYC).", "Our DFT code, r²SCAN single point (3 atoms, 5,184 k-points, spin-polarised): 42 s on 16 vCPUs (AMD EPYC).", "Together these used 53 vCPU-minutes."]}}